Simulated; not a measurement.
{"formula": "La2Nb3O8S2", "space_group": "Pnnm", "property": "orbital make-up of the electronic states", "method": {"name": "r²SCAN, with Löwdin's projections of the states", "program": "our DFT code", "known_error": "In our tests on 61 crystals, our DFT code and VASP agreed within 0.05 eV on a centre and 1 point on a share nine times in ten, but another choice of orbitals often changes a share by 10 to 60% of itself, and typically moves a centre by 0.1 eV, or by 0.3 for an early metal's d and 0.7 for a metal's p."}, "notes": ["Our DFT code projects the states on free atoms' orbitals, made orthogonal by Löwdin's method, and our own script averages over energy, so counts and shares are approximate.", "A shell's centre is the mean energy of the middle 80% of its filled states, over all its element's atoms, and its marks are the means around their 10% and 90% points. Its count includes its share of the bonds, so a formally empty shell has one too.", "What a shell has below the lowest energy that is counted, as in the 2s bands of N, O and F, is left out, so its count can be short.", "Energies are from the valence-band top, and states are counted down to −12 eV. A shell may have gaps between its marks, so its centre is a mean and needn't be a level. Weight in a distant band can pull a mark far out, and the centre too.", "The shares of the highest filled and the lowest empty state are means over any states that are degenerate with them. Those within 0.3 eV can differ, since a flatter band nearby can outweigh that state.", "The rest of the states lies in shells that aren't named, such as most elements' outer s, or in no orbital, as between the atoms. Most metals' empty p shells aren't projected on, so their neighbours' counts and shares take in part of that weight.", "The d shell of La is wide enough to take in part of the neighbours' states, so its weight in the filled states can be too high.", "The f shell of La is empty in the free atom, so its count is mixed in from other states, and its weight in the filled states depends much on the projection."], "structure": {"cell": {"a": 9.879, "b": 11.881, "c": 7.648}, "sites": [["La", "4g", 0.2046, 0.3385, 0], ["La", "4g", 0.2707, 0.8484, 0], ["Nb", "4e", 0, 0, 0.288], ["Nb", "8h", 0.1364, 0.5841, 0.2502], ["O", "4g", 0.1334, 0.5531, 0], ["O", "4g", 0.3496, 0.0498, 0], ["O", "8h", 0.0543, 0.3959, 0.2562], ["O", "8h", 0.1972, 0.9749, 0.2653], ["O", "8h", 0.2133, 0.7236, 0.2498], ["S", "4g", 0.0201, 0.1345, 0], ["S", "4g", 0.4816, 0.6544, 0]], "relaxed_in": "r²SCAN", "starting_structure": "a calculated one from the Materials Project"}, "values": {"filled_shells": {"La 5d": {"electrons_per_atom": 1.1, "centre_eV": -4.92, "lower_mark_eV": -7.0, "upper_mark_eV": -2.1}, "La 4f": {"electrons_per_atom": 0.2, "centre_eV": -4.08, "lower_mark_eV": -6.1, "upper_mark_eV": -1.9}, "Nb 4d": {"electrons_per_atom": 2.7, "centre_eV": -5.44, "lower_mark_eV": -7.3, "upper_mark_eV": -1.5}, "O 2p": {"electrons_per_atom": 4.8, "centre_eV": -4.94, "lower_mark_eV": -6.9, "upper_mark_eV": -3.4}, "S 3p": {"electrons_per_atom": 4.6, "centre_eV": -2.7, "lower_mark_eV": -4.6, "upper_mark_eV": -1.4}}, "shares_within_0.3_eV_of_the_valence_band_top_percent": {"Nb 4d": 77, "S 3p": 14, "La 5d": 2, "O 2p": 1, "La 4f": 1, "the rest": 4}, "shares_within_0.3_eV_of_the_conduction_band_bottom_percent": {"Nb 4d": 79, "O 2p": 11, "La 5d": 5, "La 4f": 2, "S 3p": 1, "the rest": 2}, "shares_of_the_highest_filled_state_percent": {"Nb 4d": 76, "S 3p": 13, "La 5d": 3, "O 2p": 1, "La 4f": 1, "the rest": 6}, "shares_of_the_lowest_empty_state_percent": {"Nb 4d": 87, "O 2p": 7, "La 5d": 5, "La 4f": 1, "the rest": 1}}, "ground_state": {"method": "r²SCAN", "program": "our DFT code", "energy_above_hull_meV_per_atom": 0, "magnetic_order": "none"}, "notes_on_the_results": {"notes": ["The remaining notes are on the crystal's structure and ground state.", "At its size, the gap in r²SCAN is typically 20 to 40% too narrow, by our tests, and can be under half the real one."]}, "run_times": {"this_property": ["Our DFT code, r²SCAN single point with density of states (60 atoms, 36 k-points, 240-point k-mesh for the density of states): 3.1 min on 16 vCPUs (AMD EPYC)."]}}